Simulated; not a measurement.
{"formula": "CuAlI2Br2", "space_group": "C2", "property": "orbital make-up of the electronic states", "method": {"name": "r²SCAN+rVV10, with Löwdin's projections of the states", "program": "our DFT code", "known_error": "In our tests on 61 crystals, our DFT code and VASP agreed within 0.05 eV on a centre and 1 point on a share nine times in ten, but another choice of orbitals often changes a share by 10 to 60% of itself, and typically moves a centre by 0.1 eV, or by 0.3 for an early metal's d and 0.7 for a metal's p."}, "notes": ["Our DFT code projects the states on free atoms' orbitals, made orthogonal by Löwdin's method, and our own script averages over energy, so counts and shares are approximate.", "A shell's centre is the mean energy of the middle 80% of its filled states, over all its element's atoms, and its marks are the means around their 10% and 90% points. Its count includes its share of the bonds, so a formally empty shell has one too.", "Energies are from the valence-band top, and states are counted down to −12 eV, or −17 for Al 3p, I 5p and Br 4p. A shell may have gaps between its marks, so its centre is a mean and needn't be a level. Weight in a distant band can pull a mark far out, and the centre too.", "The shares of the highest filled and the lowest empty state are means over any states that are degenerate with them. Those within 0.3 eV can differ, since a flatter band nearby can outweigh that state.", "These states are calculated without spin–orbit coupling, which would split Br 4p and I 5p.", "The remaining notes are on the crystal's structure and ground state.", "r²SCAN binds monovalent Cu in halides too weakly against divalent Cu and the metal, by 0.3 to 0.5 eV for each Cu atom in our tests against measurement. So it makes the real CuCl, CuBr and CuI unstable, and halides with less Cu too stable.", "r²SCAN+rVV10 puts Cu's and Ag's filled d levels too high, so such a compound's gap is typically 1 to 2 eV too narrow, and can close."], "caution": "Some of these results are doubtful; see the notes after them.", "structure": {"cell": {"a": 8.451, "b": 10.885, "c": 5.879, "beta": 134.63}, "sites": [["Cu", "2a", 0, 0, 0], ["Al", "2b", 0, 0.2431, 0.5], ["I", "4c", 0.2438, 0.3752, 1.0025], ["Br", "4c", 0.2278, 0.1256, 0.4949]], "relaxed_in": "r²SCAN+rVV10", "starting_structure": "a calculated one from the Open Quantum Materials Database"}, "values": {"filled_shells": {"Cu 3d": {"electrons_per_atom": 9.9, "centre_eV": -0.69, "lower_mark_eV": -2.6, "upper_mark_eV": -0.1}, "Al 3p": {"electrons_per_atom": 1.7, "centre_eV": null, "lower_mark_eV": null, "upper_mark_eV": -2.4}, "I 5p": {"electrons_per_atom": 5.3, "centre_eV": -2.6, "lower_mark_eV": -4.5, "upper_mark_eV": -0.8}, "Br 4p": {"electrons_per_atom": 5.4, "centre_eV": -3.39, "lower_mark_eV": -5.2, "upper_mark_eV": -1.6}}, "shares_within_0.3_eV_of_the_valence_band_top_percent": {"Cu 3d": 69, "I 5p": 19, "Br 4p": 9, "Al 3p": 1, "the rest": 2}, "shares_within_0.3_eV_of_the_conduction_band_bottom_percent": {"I 5p": 13, "Br 4p": 12, "Al 3p": 1, "the rest": 74}, "shares_of_the_highest_filled_state_percent": {"Cu 3d": 59, "I 5p": 32, "Br 4p": 6, "Al 3p": 1, "the rest": 1}, "shares_of_the_lowest_empty_state_percent": {"Br 4p": 11, "I 5p": 10, "Al 3p": 1, "the rest": 78}}, "ground_state": {"method": "r²SCAN+rVV10", "program": "our DFT code", "energy_above_hull_meV_per_atom": 26, "magnetic_order": "none"}, "notes_on_the_results": {"notes": ["Part of Al 3p lies far down, among the s bands, which pull its lower mark down to −15.3 eV, and can pull its centre too, which comes out at −6.90 eV, so neither is given as a value.", "The rest of the states lies in shells that aren't named, such as most elements' outer s, or in no orbital, as between the atoms. At the conduction-band bottom it is so large that the named shells are a poor description. Most metals' empty p shells aren't projected on, so their neighbours' counts and shares take in part of that weight."]}, "run_times": {"this_property": ["Our DFT code, r²SCAN+rVV10 single point with density of states (6 atoms, 5×5×5 k-mesh, 11×11×11 k-mesh for the density of states): 33 s on 16 vCPUs (Intel Xeon)."]}}